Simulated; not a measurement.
{"formula": "RhZnSn4", "space_group": "I4/mcm", "property": "relaxed structure and formation energy", "method": {"name": "r²SCAN", "program": "dft", "known_error": "On alloys and other crystals with few anions or none in our tests, it missed measured formation enthalpies by 0.05 eV per atom and volumes by 1.5% on average. Its competing phases and elements may have used any of our builds. Put on one zero, their energies agreed within 0.13 meV per atom in nine of ten, but about one magnetic run in fifty ended in another state."}, "notes": ["A learned potential took the relaxation's first steps, and DFT finished it. No distortion of lower symmetry was looked for, except any that an order of spins or orbitals brings, so the crystal may be unstable against one.", "The values with spin–orbit coupling rest on a further run, with no atom moved. All the others leave it out.", "The hull is built from a list of measured and predicted phases of these elements, in the same method. Most of those were relaxed by a learned potential and then loosely by DFT, which in a few left the potential's cell as it was.", "In our tests the cohesive energies of 22 transition metals missed by 0.4 eV per atom on average, and a compound carries its elements' errors in proportion.", "The states at the Fermi level are averaged over about 0.1 eV.", "The formation energy is relative to fcc Rh, hcp Zn and grey Sn.", "Our list of phases has no other structure of this formula, so none was compared.", "r²SCAN puts grey tin, the reference for Sn, about 0.1 eV per atom too far below white tin, the metal (against the real difference in Mehl et al., arXiv:2010.07168). So a metal's formation energy can be about 0.1 eV too high for each Sn atom, as our fit to measured intermetallics also finds, with a wide scatter. That changes its energy above the hull only where elemental Sn is a competing phase."], "values": {"formation_energy_eV_per_atom": -0.096, "energy_above_hull_meV_per_atom": 126, "cohesive_energy_eV_per_atom": 3.42, "band_gap_eV": 0.0, "states_at_fermi_level_per_eV_per_atom": 0.52, "unenhanced_sommerfeld_coefficient_mJ_per_K2_per_mol_of_atoms": 1.22, "density_g_per_cm3": 8.26, "volume_Å3_per_atom": 21.55, "magnetic_order": "none", "formation_energy_with_spin_orbit_eV_per_atom": -0.091, "band_gap_with_spin_orbit_eV": 0.0, "states_at_fermi_level_with_spin_orbit_per_eV_per_atom": 0.51, "dimensions_of_bonding": 3, "is_polar": false, "nearest_neighbours_Å": {"Rh–Zn": 2.82, "Rh–Sn": 2.86}, "neighbours": {"Rh": "2 Zn at 2.82 Å and 8 Sn at 2.86 Å", "Zn": "2 Rh at 2.82 Å and 8 Sn at 2.98 Å", "Sn": "2 Rh at 2.86 Å, 2 Zn at 2.98 Å and 5 Sn at 3.01 to 3.33 Å"}, "lowest_mixture_of_other_formulas": [{"formula": "Sn", "share_of_atoms": 0.444}, {"formula": "RhSn2", "space_group": "Fm-3m", "share_of_atoms": 0.333, "formation_energy_eV_per_atom": -0.407, "structure_is_by_analogy": true}, {"formula": "RhZn3", "space_group": "I4/mmm", "share_of_atoms": 0.222, "formation_energy_eV_per_atom": -0.386, "structure_is_from": "Alexandria"}], "energy_above_that_mixture_meV_per_atom": 126}, "structure": {"cell": {"a": 6.771, "c": 11.283}, "sites": [["Rh", "4a", 0, 0, 0.25], ["Zn", "4c", 0, 0, 0], ["Sn", "16l", 0.1572, 0.6572, 0.1367]], "relaxed_in": "r²SCAN", "before_relaxation": {"source": "a calculated one from the Alexandria database", "space_group": "I4/mcm", "cell": {"a": 6.831, "c": 11.392}, "sites": [["Rh", "4a", 0, 0, 0.25], ["Zn", "4c", 0, 0, 0], ["Sn", "16l", 0.1577, 0.6577, 0.137]]}}, "notes_on_the_results": {"notes": ["No lower state came from starting with parallel or opposed spins."]}, "run_times": {"relaxation_and_ground_state": ["The learned potential PET-MAD, first guess at the structure, which DFT may not use (12 atoms): 12 s on 4 vCPUs (AMD EPYC).", "r²SCAN single point, 7 runs (12 atoms): from 11 s (128 k-points, light settings) to 26 s (432 k-points) on 4 vCPUs (Intel Xeon), summing to 2.1 min.", "r²SCAN single point, 4 runs (24 atoms, 64 k-points, spin-polarised, light settings): 8 to 18 s each on 16 vCPUs, summing to 53 s.", "r²SCAN relaxation (12 atoms, 144 k-points, 5 steps): 11 s on 16 vCPUs (Intel Xeon).", "r²SCAN single point with band energies (12 atoms, 200 k-points, bands at 90 k-points): 9 s on 16 vCPUs (AMD EPYC).", "r²SCAN single point with density of states (12 atoms, 75 k-points, 600-point k-mesh for the density of states): 27 s on 4 vCPUs (Intel Xeon).", "r²SCAN+SOC single point with density of states (12 atoms, 75 k-points, 600-point k-mesh for the density of states): 14 s on 16 vCPUs (AMD EPYC).", "Together these used 34 vCPU-minutes."]}}